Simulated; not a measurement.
{"material": "A free film of cubic (fluorite, Fm-3m) CeO2 with (111) faces, 5 layers of cations thick, at its crystal's own lattice, with 3 × (HCl taken up) on each face of the cell", "series": ["A free film of cubic (fluorite, Fm-3m) CeO2 with (111) faces, 5 layers of cations thick, at its crystal's own lattice, with both faces ended alike. What changes is the ending."], "method": "Plane-wave PAW DFT in VASP 6.6.1, with static nuclei and a 600 eV cutoff, on a neutral periodic film of Ce20O40Cl6H6 with 14 Å of vacuum and a dipole correction. It was cut from the crystal's r²SCAN+rVV10 structure (indexed on a cell of 5.427, 5.427 and 5.427 Å at 90.0°, 90.0° and 90.0°), with a face of 7.675 × 7.675 Å at 60.0°. Energies are on a 1×2 k-mesh that is shifted off Γ. Levels are on a 2×2 one with Γ, which can miss a band's edge, and so are HSE06's energies, as differences from r²SCAN+rVV10's. One-shot HSE06 is HSE06's energy and levels on r²SCAN+rVV10's orbitals, without self-consistency. There is no vibrational energy, substrate or electrode. The learned potential PET-MAD, with an electrostatic term of ours, relaxed 1286 arrangements of a face on 3 cuts of the crystal, with the inside held, and then 80 whole films. With its steps, r²SCAN+rVV10 relaxed 3 structures, and this is the lowest that keeps the phase. The others ended +0.05 and +0.10 eV from it. No larger cell was searched, and no other phase unless the film fell into it. Every atom was free, with no symmetry. The other functionals' values are single points on that structure and on its crystal's. By our own marks, a film keeps its phase if at most a twentieth of its middle layers' bonds break, as few are new, and as vectors they lie within 0.35 Å of the crystal's on average. A bond that moves by over 1.2 Å counts as broken.", "known_errors": ["We have no measured energy for this sort of ending.", "The crystals' ionisation energies in HSE06, one-shot or self-consistent, against 9 from photoemission on oxides and GaN: 7% off on average (our mark is 10%), and 3 are too large in size; the changes between them are 71% off (mark 50%), and 24 of 27 go the right way. This missed our marks.", "A search with twice the effort, from another seed, found a lower form, by over 0.02 J/m², in 3 of 34 films with an ending or moved ions that keep their phase. The largest gain was 0.09 J/m², or 8% of their mean surface energy.", "The records give the forms so found, but a film with no such start may have missed as much.", "With hydrogen on the faces, the levels depend on which of several nearly tied arrangements is lowest. In 33 of our first 94 watered films with several forms, those within 0.1 eV of each other differed by over 0.5 eV in the vacuum's step, and by up to 1.9 eV, or 30% of an ionisation energy.", "In PBEsol, Quantum ESPRESSO's energies for each area differ from VASP's by 1.1% on average, in 82 of our bare films.", "On average over the 20 of our bare CeO2 films that had both, one-shot HSE06 differs from self-consistent HSE06 by 1.1% in the energy for each area, -0.05 eV (-0.7%) in the ionisation energy and +1.02 eV (+32.1%) in the gap."], "thickness_at_the_crystal's_density_nm": 1.57, "r²SCAN+rVV10_phase": "Of the 64 bonds that its middle has as cut, it has broken 0, and it has made 0 new. As vectors they lie 0.04 Å from the crystal's. The coordination there is 8.0. So it keeps its phase.", "energies": {"about": "The film's energy over that of its crystal and the gases, for the area of its two faces, so it's their mean. The cell takes up 6 HCl, as free molecules at 0 K.", "surface_energy_J_per_m2": {"r²SCAN+rVV10": -0.114, "r²SCAN": -0.149, "PBEsol": -0.132, "LDA": -0.274, "one-shot HSE06": -0.147}, "the_compound's_usual_phase": "cubic (fluorite, Fm-3m)", "the_film's_energy_over_that_phase's_crystal_and_the_gases_meV_per_cation": {"r²SCAN+rVV10": -36.4, "r²SCAN": -47.5, "PBEsol": -42.1, "LDA": -87.1, "one-shot HSE06": -46.9}, "coverage": "5.88 × (HCl taken up) per nm²", "energy_of_the_change_from_the_bare_film_eV": {"for": "each (HCl taken up)", "r²SCAN+rVV10": -1.241, "r²SCAN": -1.053, "PBEsol": -1.018, "LDA": -1.372, "one-shot HSE06": -1.009, "methods_agree_on_the_sign": "yes"}}, "r²SCAN+rVV10_stress": {"about": "The film's stress beyond its crystal's, as the mean of its two faces. It's positive where a face would shrink, and x is along the cell's first axis.", "surface_stress_N_per_m": {"xx": -1.77, "yy": -3.11, "xy": -0.24}}, "levels_eV": {"the_top's_vacuum_over_the_bottom's": {"r²SCAN+rVV10": 0.0, "r²SCAN": 0.0, "PBEsol": 0.0, "LDA": 0.0}, "about_the_edges": "Against the vacuum beside each face. The film's own edges are its last filled and first empty levels, wherever in the film they lie. The crystal's edges are those of the bulk, placed by the mean potential at the middle layers' cations, so they leave out surface states and confinement.", "the_film's_own_edges": {"r²SCAN+rVV10": {"top": {"ionisation_energy": 7.73, "electron_affinity": 6.22}, "bottom": {"ionisation_energy": 7.73, "electron_affinity": 6.22}, "gap": 1.51}, "one-shot HSE06": {"top": {"ionisation_energy": 8.32, "electron_affinity": 4.49}, "bottom": {"ionisation_energy": 8.32, "electron_affinity": 4.49}, "gap": 3.83}}, "the_crystal's_edges": {"r²SCAN+rVV10": {"top": {"ionisation_energy": 8.42, "electron_affinity": 6.24}, "bottom": {"ionisation_energy": 8.42, "electron_affinity": 6.24}, "gap": 2.18}, "one-shot HSE06": {"top": {"ionisation_energy": 8.97, "electron_affinity": 4.53}, "bottom": {"ionisation_energy": 8.97, "electron_affinity": 4.52}, "gap": 4.44}}, "change_in_the_crystal's_ionisation_energy_from_the_bare_film_as_the_faces'_mean": {"r²SCAN+rVV10": 1.75, "one-shot HSE06": 1.76, "methods_agree_on_the_sign": "yes"}}, "r²SCAN+rVV10_structure": {"about": "Coordinations are Hoppe's effective ones, with their weighted bond lengths. An anion's charge is Bader's, with its hydrogens'. A face's anions are those down to 1.2 Å under its outer layer of cations.", "space_group_within_0.05_A": "P-1", "its_cut_leaves_two_like_faces": true, "the_crystal": {"coordination": 8.0, "bond_A": 2.35, "bader_charge_e": 2.39, "anions": ["8 O on 4 cations at 2.35 Å, -1.19 e"]}, "layers_of_cations_from_the_top": {"coordination": [7.0, 7.9, 8.0, 7.9, 7.0], "bond_A": [2.357, 2.349, 2.349, 2.349, 2.357], "bader_charge_e": [2.37, 2.39, 2.39, 2.39, 2.37]}, "spacings_between_them_A": [3.135, 3.132, 3.132, 3.135], "their_changes_from_the_crystal's_percent": [0.0, 0.0, 0.0, 0.0], "each_face's_anions_and_any_foreign_ones_inside": {"top": ["1 Cl on 1 cation at 2.66 Å, -0.63 e", "1 Cl on 2 cations at 2.97 Å, -0.65 e", "1 Cl on 3 cations at 2.90 Å, -0.65 e", "2 O on 3 cations at 2.19 Å, -1.10 e", "4 O on 4 cations at 2.36 Å, -1.18 e", "1 OH on 3 cations at 2.43 Å, -0.64 e", "1 OH2 on 1 cation at 2.52 Å, +0.00 e"], "bottom": ["1 Cl on 1 cation at 2.66 Å, -0.63 e", "1 Cl on 2 cations at 2.97 Å, -0.65 e", "1 Cl on 3 cations at 2.90 Å, -0.65 e", "2 O on 3 cations at 2.19 Å, -1.10 e", "4 O on 4 cations at 2.36 Å, -1.18 e", "1 OH on 3 cations at 2.43 Å, -0.64 e", "1 OH2 on 1 cation at 2.52 Å, +0.01 e"]}, "cell_A": [[7.675, 0.0, 0.0], [3.837, 6.646, 0.0], [0.0, 0.0, 32.2]], "fractional_positions": {"H": "0.1965 0.2986 0.7834; 0.2007 0.4983 0.7807; 0.5182 0.4952 0.7554; 0.9799 0.5062 0.2446; 0.2973 0.5030 0.2193; 0.3016 0.7027 0.2166", "Cl": "0.9014 0.2886 0.7766; 0.0932 0.7867 0.7655; 0.5286 0.9491 0.7486; 0.9695 0.0523 0.2514; 0.4051 0.2145 0.2345; 0.5966 0.7127 0.2234", "O": "0.2816 0.3532 0.7750; 0.5085 0.4996 0.7253; 0.9946 0.5078 0.7078; 0.9921 0.0138 0.6931; 0.6304 0.1702 0.6722; 0.2120 0.1521 0.6721; 0.6429 0.6848 0.6699; 0.1957 0.6464 0.6687; 0.8366 0.3332 0.6243; 0.8401 0.8299 0.6229; 0.3257 0.8374 0.6198; 0.3276 0.3370 0.6181; 0.5055 0.9964 0.5736; 0.5066 0.4981 0.5733; 0.9927 0.0055 0.5726; 0.9921 0.5028 0.5723; 0.1698 0.1654 0.5249; 0.1687 0.6657 0.5246; 0.6621 0.1685 0.5242; 0.6626 0.6695 0.5236; 0.8357 0.3316 0.4764; 0.8362 0.8327 0.4758; 0.3296 0.3354 0.4754; 0.3284 0.8357 0.4751; 0.5061 0.4984 0.4277; 0.5056 0.9956 0.4274; 0.9917 0.5031 0.4267; 0.9928 0.0047 0.4264; 0.1707 0.6642 0.3819; 0.1726 0.1637 0.3802; 0.6581 0.1714 0.3771; 0.6617 0.6680 0.3757; 0.3023 0.3549 0.3313; 0.8553 0.3165 0.3301; 0.2861 0.8491 0.3279; 0.8678 0.8311 0.3278; 0.5061 0.9875 0.3069; 0.5036 0.4934 0.2922; 0.9896 0.5017 0.2746; 0.2164 0.6481 0.2250", "Ce": "0.3255 0.3406 0.6973; 0.8368 0.3403 0.6951; 0.8511 0.8269 0.6932; 0.3207 0.8335 0.6929; 0.6630 0.1679 0.5982; 0.6645 0.6685 0.5977; 0.1686 0.1672 0.5972; 0.1682 0.6651 0.5960; 0.9977 0.0017 0.5002; 0.9973 0.5011 0.5001; 0.5010 0.5000 0.4999; 0.5006 0.9995 0.4997; 0.3300 0.3361 0.4040; 0.3297 0.8340 0.4028; 0.8338 0.3327 0.4023; 0.8352 0.8333 0.4018; 0.1774 0.1678 0.3071; 0.6470 0.1743 0.3068; 0.6613 0.6610 0.3049; 0.1727 0.6606 0.3027"}}, "run_times": ["a crystal's r²SCAN+rVV10 relaxation in VASP, with steps from PET-MAD (12 atoms): 352 s on 16 vCPUs (AMD EPYC).", "a search of the faces with the learned potential PET-MAD, 7 runs (60 to 72 atoms): 250 to 750 s each on 16 vCPUs (AMD EPYC, Intel Xeon).", "a film's r²SCAN+rVV10 relaxation in VASP, with steps from PET-MAD, 4 runs (60 to 72 atoms): 969 to 3,738 s each on 16 vCPUs (AMD EPYC, Intel Xeon).", "relaxations with the learned potential PET-MAD, 4 runs (60 to 72 atoms): 29 to 61 s each on 8 vCPUs (AMD EPYC, Intel Xeon).", "a film's single points in VASP, in r²SCAN+rVV10, r²SCAN, PBEsol and the LDA, with Bader's charges by critic2, 2 runs (60 to 72 atoms): 1,842 to 2,424 s each on 16 vCPUs (AMD EPYC, Intel Xeon).", "a film's one-shot HSE06 single point in VASP, after one in r²SCAN+rVV10 (72 atoms): 1,387 s on 32 vCPUs (AMD EPYC).", "a crystal's single points in VASP, in r²SCAN+rVV10, r²SCAN, PBEsol and the LDA, with Bader's charges by critic2 (12 atoms): 293 s on 8 vCPUs (AMD EPYC).", "a crystal's one-shot HSE06 single point in VASP, after one in r²SCAN+rVV10, 2 runs (12 atoms): 158 to 284 s each on 8 vCPUs (AMD EPYC).", "a crystal's single points in VASP, in r²SCAN+rVV10, r²SCAN, PBEsol and the LDA, with Bader's charges by critic2 (12 atoms): 230 s on 16 vCPUs (AMD EPYC).", "a film's one-shot HSE06 single point in VASP, after one in r²SCAN+rVV10 (60 atoms): 2,303 s on 16 vCPUs (Intel Xeon).", "a molecule's r²SCAN+rVV10 relaxation in VASP, and its single points in the other functionals (2 atoms): 239 s on 16 vCPUs (AMD EPYC)."]}